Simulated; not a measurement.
{"formula": "Rb2AgVSe4", "space_group": "Fddd", "property": "band gap under pressure", "method": {"name": "r²SCAN+rVV10, from cells of slightly less and more volume with the shape and atoms relaxed, at 0 K", "program": "dft", "known_error": "In our tests of r²SCAN on nine mostly stiff crystals without moments, the gap's dE/d ln V was on average 1.0 eV from the measured one and its dE/dP 7 meV per GPa, though a soft crystal's error per GPa can be many times that."}, "notes": ["The remaining notes are on the crystal's structure and ground state.", "r²SCAN+rVV10 puts Cu's and Ag's filled d levels too high, so such a compound's gap is typically 0.6 to 1.1 eV too narrow, and can close."], "caution": "Some of these results are doubtful; see the notes after them.", "values": {"gap_slope_with_pressure_meV_per_GPa": -1.4, "gap_slope_with_log_volume_eV": 0.03, "least_direct_gap_slope_with_log_volume_eV": 0.1, "hydrostatic_bulk_modulus_GPa": 19.1}, "structure": {"origin_choice": 2, "cell": {"a": 5.973, "b": 13.63, "c": 23.677}, "sites": [["Rb", "16g", 0.125, 0.125, 0.4429], ["Ag", "8a", 0.125, 0.125, 0.125], ["V", "8b", 0.125, 0.125, 0.625], ["Se", "32h", 0.0843, 0.2745, 0.9327]], "relaxed_in": "r²SCAN+rVV10", "starting_structure": "a measured one from the Crystallography Open Database"}, "ground_state": {"method": "r²SCAN+rVV10", "program": "dft", "energy_above_hull_meV_per_atom": 0, "band_gap_eV": 1.26, "magnetic_order": "none"}, "notes_on_the_results": {"notes": ["With 2% less and more volume (steps of 0.02 in ln V), and the shape and atoms relaxed, the pressure changes by +0.40 and −0.36 GPa, which is a bulk modulus of 19.1 GPa. Each 1% of volume changes a by 0.14%, b by 0.44% and c by 0.41%.", "The r²SCAN+rVV10 gap changes by −1 meV when squeezed and by 0 meV when stretched, so dE/d ln V is 0.03 eV and dE/dP is −1.4 meV per GPa.", "The least direct gap changes by −2 meV when squeezed and by +2 meV when stretched, so its dE/d ln V is 0.10 eV and its dE/dP is −5.2 meV per GPa.", "A slope of under 1 eV in the volume is within the method's error, so even its sign is unsure."]}, "run_times": {"this_property": ["r²SCAN+rVV10 relaxation in a fixed cell, 6 runs (16 atoms, 80 k-points): from 14 s (1 step) to 25 s (4 steps) on 16 vCPUs (AMD EPYC), summing to 2.1 min.", "r²SCAN+rVV10 single point with band energies, 3 runs (16 atoms, 20 k-points): from 8 s (bands at 24 k-points) to 12 s (bands at 22 k-points) on 16 vCPUs (AMD EPYC), summing to 31 s.", "Together these used 43 vCPU-minutes."]}}